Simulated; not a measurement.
{"formula": "Pd7InGa2", "space_group": "I4/mmm", "property": "electric field gradients and quadrupole couplings", "method": {"name": "r²SCAN", "program": "our DFT code", "known_error": "In our tests on 74 crystals, 83 quadrupole couplings of various elements lay typically 10% from the measured ones, and within 25% four times in five, though small ones can be far off."}, "notes": ["The gradients are for atoms at rest. Vzz is the tensor's principal value of largest size. A coupling is the size of eQVzz/h, for the isotope's tabulated quadrupole moment Q (Stone, IAEA, INDC(NDS)-0833, 2021). A site's number counts its element's sites in the structure's order.", "Spin–orbit coupling is left out, which can move the gradients at and beside In. In our tests it moved some heavy elements' by next to nothing, and Bi's in Bi₂Se₃ by over half."], "caution": "Some of these results are doubtful; see the notes after them.", "values": {"sites": {"Pd1": {"Vzz_1e21_V_per_m2": -6.13, "asymmetry": 0.0, "isotope": "105Pd", "quadrupole_coupling_size_MHz": 97.8, "highest_NQR_line_MHz": 29.3}, "Pd2": {"Vzz_1e21_V_per_m2": 0.62, "asymmetry": 0.0, "isotope": "105Pd", "quadrupole_coupling_size_MHz": 9.97, "highest_NQR_line_MHz": 2.99}, "Pd3": {"Vzz_1e21_V_per_m2": -2.87, "asymmetry": 0.92, "isotope": "105Pd", "quadrupole_coupling_size_MHz": 45.8, "highest_NQR_line_MHz": 12.3}, "In": {"Vzz_1e21_V_per_m2": -1.99, "asymmetry": 0.0, "isotope": "115In", "quadrupole_coupling_size_MHz": 37.1, "highest_NQR_line_MHz": 6.19}, "Ga": {"Vzz_1e21_V_per_m2": -0.6, "asymmetry": 0.0, "Vzz_axis": "along c", "isotope": "69Ga", "quadrupole_coupling_size_MHz": 2.5, "highest_NQR_line_MHz": 1.25}}}, "structure": {"cell": {"a": 4.075, "c": 19.482}, "sites": [["Pd", "2a", 0, 0, 0], ["Pd", "4d", 0, 0.5, 0.25], ["Pd", "8g", 0, 0.5, 0.0999], ["In", "2b", 0, 0, 0.5], ["Ga", "4e", 0, 0, 0.1746]], "relaxed_in": "r²SCAN", "starting_structure": "a calculated one from the Alexandria database"}, "ground_state": {"method": "r²SCAN", "program": "our DFT code", "energy_above_hull_meV_per_atom": 58, "magnetic_order": "none"}, "notes_on_the_results": {"notes": ["By Löwdin's projections, Ga's p orbital along the axis of Vzz holds 0.75 electrons, and the two across it 0.70 each on average. These counts move charge from anions to cations, so they compare only between sites with like neighbours, and to about 0.03 electron. In our tests an imbalance of under 0.2 electron followed the gradient poorly.", "The gradient at Pd1, Pd2 and Pd3 is what is left of large parts that cancel. In our repeats of gradients over 0.3 × 10²¹ V/m² that passed our other checks, our DFT code's and VASP's sizes differed by over a quarter at 3 of 36 sites of Pd and 12 of 55 of Pt.", "At Pd1, Pd2, Pd3 and In, a coarser mesh of k-points may change the gradient by up to a quarter, or by 0.04 × 10²¹ V/m² where it is small.", "Where the asymmetry is near 1, Vzz's sign and axis say little."]}, "run_times": {"this_property": ["Our DFT code, r²SCAN single point with electric field gradients (10 atoms, 2,352 k-points): 17 s on 16 vCPUs (Intel Xeon).", "Our DFT code, r²SCAN single point with electric field gradients (10 atoms, 1,152 k-points): 37 s on 4 vCPUs (Intel Xeon).", "Our DFT code, r²SCAN single point (10 atoms, 576 k-points): 21 s on 4 vCPUs (AMD EPYC).", "Together these used 8.4 vCPU-minutes."]}}